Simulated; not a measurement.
{"formula": "Ca5Ag5Zn2", "space_group": "C2/m", "property": "Bader charges", "method": {"name": "r²SCAN, with Bader's analysis of the density", "program": "our DFT code", "known_error": "In our tests on over 100 crystals, our DFT code's and VASP's mean charges of an element differed by 0.01 e in the median, and by about 0.3 e at most, in perchlorates, where our DFT code's match a calculation with all the electrons."}, "notes": ["Sites are numbered by element in the order of the structure's list, and are given only where an element's atoms differ by 0.05 e or more.", "A Bader charge is not an oxidation state: in a salt it's usually smaller, and in an alloy it also counts how the atoms share the space.", "Our own script averages the atoms' charges, and gives any maximum of the density on a bond between two like atoms of a non-metal or metalloid to those atoms.", "Electrons between the atoms, as in an electride, count as an atom's unless the density has a maximum there."], "structure": {"cell": {"a": 15.579, "b": 4.397, "c": 11.357, "beta": 130.27}, "sites": [["Ca", "2a", 0, 0, 0], ["Ca", "4i", 0.1053, 0, 0.4194], ["Ca", "4i", 0.206, 0, 0.8304], ["Ag", "2d", 0, 0.5, 0.5], ["Ag", "4i", 0.261, 0, 0.3299], ["Ag", "4i", 0.4424, 0, 0.1731], ["Zn", "4i", 0.3559, 0, 0.7387]], "relaxed_in": "r²SCAN", "starting_structure": "a calculated one from the Alexandria database"}, "values": {"mean_charges_e": {"Ca": 1.36, "Ag": -1.16, "Zn": -0.5}, "charges_of_unlike_sites_e": {"Ca1": 1.4, "Ca2": 1.36, "Ca3": 1.34, "Ag1": -0.9, "Ag2": -1.06, "Ag3": -1.4}, "mean_basin_volumes_Å3": {"Ca": 15.7, "Ag": 34.3, "Zn": 23.6}}, "ground_state": {"method": "r²SCAN", "program": "our DFT code", "energy_above_hull_meV_per_atom": 48, "magnetic_order": "none"}, "run_times": {"this_property": ["Our DFT code, r²SCAN single point with Bader charges (12 atoms, 375 k-points): 18 s on 16 vCPUs (AMD EPYC)."]}}